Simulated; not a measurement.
{"material": "amorphous Ga₀.₈Zr₀.₂O₁.₆ on 4H-SiC", "family": "amorphous insulators on GaN and silicon carbide", "design": {"channel": "4H-SiC", "host": "Ga", "guest": "Zr", "share": 0.2, "nitrogen": 0}, "what": "one cell of amorphous Ga₀.₈Zr₀.₂O₁.₆", "formula": "Ga36Zr9O72", "method": "Quenched from the melt with the learned potential PET-MAD, which also gave the vibrations, and relaxed with its cell in r²SCAN (our DFT code). The gap with vibrations is from one snapshot, so its difference from the gap at rest is noisy. A gap is at Γ. It passes over one filled level for every 20 anions, and up to as many empty ones that are spread over fewer than ten atoms. The optical permittivity is from r²SCAN in VASP.", "check_against_measurements": {"summary": "Barriers for holes were compared with 18 photoemission values from three groups, mostly of simple oxides on GaN. A change of insulator within one group's values was 0.63 eV off, against 1.03 eV for predicting no change, but among the metal oxides alone it was hardly better than predicting no change. Barriers for electrons failed the same check (1.6 eV off, no better than no change), and oxynitrides, the interface's own dipole and the other properties are unchecked.", "properties": {"barrier for holes": {"bar": "missed, with an error in a change of 0.63 eV, where 0.5 was allowed and predicting no change gives 1.03", "least_change_taken_as_resolved": "0.65 eV"}}, "failed": {"barrier for electrons": "an error in a change of 1.63 eV, against a bar of 0.50 and 1.60 for predicting no change"}}, "known_limit": "Against 12 measured cases on GaN and SiC, ten of this method's conduction edges were within about 0.8 eV, as often high as low. MgO's was about 3 eV too low, and that of an oxide of Al and Ti 1.5 eV too high. So a change in the barrier for electrons between insulators was no better than predicting none.", "caveats": ["By our own rule, a cell is partly crystallised if its cations' strongest Bragg peak is over half a perfect crystal's. Glassy ones have 0.15 to 0.4 of it, and some lie between.", "The hybrid's gaps of these glasses can miss those of real films by about 2 eV either way. Silica's is 9.9 eV against a measured 8.9 (Afanas'ev and Stesmans, 2000), and MgO's barriers on GaN are 2.3 eV for holes and 0.1 for electrons, against a measured 1.2 and 2.8 (Supardan and colleagues, 2019)."], "quench_ps": 14.7, "partly_crystallised": false, "density_g_cm3": 4.744, "optical_permittivity_zz": 3.469, "gap_ev": {"r2scan": 3.253, "hse06": 4.396, "dielectric_dependent_pbe0": 5.521, "dielectric_dependent_pbe0_with_vibrations": 5.267}, "cations": {"Ga": {"anions_around": 4.472, "median_bond_angstrom": 1.876}, "Zr": {"anions_around": 6.333, "median_bond_angstrom": 2.149}}, "largest_force_left_ev_angstrom": 0.032, "structure_from_learned_potential": {"lattice_angstrom": [[11.593, 0.0, 0.0], [0.0, 11.593, 0.0], [0.0, 0.0, 11.593]], "sites_fractional": [["O", 0.1411, 0.0657, 0.4068], ["O", 0.309, 0.1409, 0.5568], ["O", 0.106, 0.173, 0.6909], ["O", 0.4724, 0.9513, 0.2847], ["O", 0.9836, 0.4145, 0.2489], ["O", 0.9118, 0.0177, 0.4459], ["O", 0.7087, 0.6015, 0.6072], ["Ga", 0.037, 0.6368, 0.4567], ["O", 0.3985, 0.345, 0.1378], ["O", 0.3302, 0.3903, 0.4333], ["O", 0.3478, 0.104, 0.0965], ["O", 0.6055, 0.7388, 0.233], ["O", 0.5118, 0.5255, 0.5012], ["O", 0.601, 0.1633, 0.9566], ["Ga", 0.0016, 0.6348, 0.7524], ["O", 0.5498, 0.5689, 0.083], ["Ga", 0.438, 0.4934, 0.368], ["Ga", 0.4574, 0.0953, 0.921], ["O", 0.8121, 0.862, 0.628], ["Zr", 0.8774, 0.1159, 0.2977], ["O", 0.4452, 0.952, 0.9882], ["Ga", 0.9741, 0.8345, 0.6061], ["Zr", 0.0349, 0.1324, 0.5294], ["Ga", 0.2512, 0.5047, 0.7802], ["Ga", 0.9792, 0.3694, 0.4021], ["O", 0.5752, 0.1802, 0.2118], ["Ga", 0.6839, 0.1752, 0.0938], ["O", 0.6928, 0.3413, 0.0754], ["O", 0.4403, 0.074, 0.7573], ["Ga", 0.9133, 0.7676, 0.9742], ["Ga", 0.0029, 0.5797, 0.1765], ["Ga", 0.0686, 0.3413, 0.1222], ["O", 0.7004, 0.4935, 0.8937], ["O", 0.8105, 0.306, 0.8515], ["Zr", 0.8685, 0.471, 0.8918], ["Zr", 0.0485, 0.027, 0.8062], ["Ga", 0.958, 0.8288, 0.3199], ["O", 0.3054, 0.6375, 0.7088], ["O", 0.6303, 0.2769, 0.74], ["O", 0.3848, 0.7851, 0.109], ["Ga", 0.7923, 0.2713, 0.6989], ["O", 0.9312, 0.3873, 0.0392], ["Ga", 0.6909, 0.7556, 0.5998], ["O", 0.9578, 0.9143, 0.9283], ["O", 0.3789, 0.599, 0.2767], ["Ga", 0.6326, 0.2779, 0.3345], ["O", 0.3793, 0.1688, 0.3484], ["O", 0.2507, 0.958, 0.2511], ["O", 0.7591, 0.3858, 0.5925], ["Ga", 0.5508, 0.5503, 0.9175], ["Ga", 0.4702, 0.6723, 0.1784], ["Ga", 0.5386, 0.1717, 0.6674], ["Ga", 0.1645, 0.6065, 0.9909], ["O", 0.495, 0.6972, 0.893], ["O", 0.3528, 0.2244, 0.894], ["O", 0.101, 0.3125, 0.4881], ["O", 0.24, 0.7405, 0.9306], ["Ga", 0.4162, 0.2013, 0.2003], ["O", 0.077, 0.7896, 0.7372], ["O", 0.5711, 0.2692, 0.479], ["Ga", 0.3911, 0.8051, 0.9463], ["Ga", 0.38, 0.9415, 0.1508], ["O", 0.1105, 0.559, 0.84], ["O", 0.0189, 0.6773, 0.2977], ["O", 0.7795, 0.2806, 0.2707], ["O", 0.9767, 0.9632, 0.2352], ["Ga", 0.6493, 0.3201, 0.9005], ["Ga", 0.2145, 0.1324, 0.9974], ["O", 0.3739, 0.915, 0.5319], ["O", 0.6519, 0.8554, 0.4778], ["O", 0.2354, 0.379, 0.6884], ["O", 0.1104, 0.0365, 0.0687], ["O", 0.5617, 0.4149, 0.285], ["Zr", 0.3159, 0.014, 0.4113], ["O", 0.9275, 0.4759, 0.728], ["Ga", 0.8272, 0.3982, 0.1668], ["O", 0.0191, 0.9848, 0.6386], ["Ga", 0.4621, 0.9298, 0.6613], ["O", 0.516, 0.5304, 0.7497], ["O", 0.1626, 0.5704, 0.5177], ["Zr", 0.2756, 0.1974, 0.7205], ["O", 0.1317, 0.5018, 0.1119], ["O", 0.5931, 0.0384, 0.6052], ["O", 0.0281, 0.6849, 0.0519], ["Zr", 0.7604, 0.01, 0.5394], ["O", 0.8885, 0.6544, 0.8627], ["Ga", 0.2048, 0.4237, 0.5308], ["O", 0.9155, 0.2273, 0.4311], ["O", 0.7798, 0.784, 0.0495], ["Ga", 0.8481, 0.5237, 0.5939], ["O", 0.7155, 0.0492, 0.3603], ["Ga", 0.4586, 0.6823, 0.7361], ["O", 0.9707, 0.1357, 0.9034], ["O", 0.8024, 0.8071, 0.2948], ["O", 0.3642, 0.8484, 0.7741], ["O", 0.8294, 0.5609, 0.1687], ["O", 0.2142, 0.0622, 0.8497], ["O", 0.4358, 0.2943, 0.6443], ["Ga", 0.1167, 0.0461, 0.2328], ["Ga", 0.7531, 0.7026, 0.1766], ["Ga", 0.3381, 0.3565, 0.9888], ["Ga", 0.4039, 0.2588, 0.4835], ["O", 0.8348, 0.1367, 0.6355], ["Ga", 0.5464, 0.4153, 0.1229], ["O", 0.5095, 0.3923, 0.9508], ["O", 0.0303, 0.8062, 0.461], ["Zr", 0.5863, 0.4407, 0.6181], ["O", 0.1862, 0.2856, 0.0292], ["O", 0.8156, 0.091, 0.117], ["O", 0.5537, 0.792, 0.6725], ["Zr", 0.6349, 0.8929, 0.3188], ["Ga", 0.9478, 0.0417, 0.032], ["O", 0.03, 0.1918, 0.214], ["O", 0.9258, 0.5081, 0.4553], ["Ga", 0.2278, 0.766, 0.7712], ["O", 0.9453, 0.6668, 0.6066], ["O", 0.3011, 0.4988, 0.9316]]}, "structure_after_r2scan": {"lattice_angstrom": [[11.581, -0.013, 0.238], [-0.013, 11.271, 0.147], [0.238, 0.147, 12.028]], "sites_fractional": [["O", 0.1418, 0.0639, 0.4388], ["O", 0.3246, 0.1407, 0.5634], ["O", 0.1141, 0.1589, 0.6801], ["O", 0.4638, 0.9459, 0.2846], ["O", 0.9834, 0.4171, 0.2506], ["O", 0.9052, 0.0179, 0.4424], ["O", 0.7148, 0.6071, 0.6011], ["Ga", 0.052, 0.641, 0.4459], ["O", 0.396, 0.3381, 0.134], ["O", 0.3354, 0.3903, 0.4426], ["O", 0.3194, 0.0969, 0.1179], ["O", 0.6019, 0.7409, 0.2336], ["O", 0.5292, 0.5219, 0.4946], ["O", 0.6087, 0.1595, 0.9544], ["Ga", 0.0058, 0.6547, 0.7661], ["O", 0.549, 0.5683, 0.0832], ["Ga", 0.4493, 0.4902, 0.3728], ["Ga", 0.4687, 0.0944, 0.9104], ["O", 0.7926, 0.8685, 0.6066], ["Zr", 0.8871, 0.1194, 0.2945], ["O", 0.4384, 0.9602, 0.9918], ["Ga", 0.9504, 0.8405, 0.5883], ["Zr", 0.0232, 0.1355, 0.5339], ["Ga", 0.2455, 0.5006, 0.7848], ["Ga", 0.9808, 0.3802, 0.4022], ["O", 0.5704, 0.1646, 0.2012], ["Ga", 0.6857, 0.1702, 0.0883], ["O", 0.6916, 0.3402, 0.0745], ["O", 0.4415, 0.0789, 0.7574], ["Ga", 0.9078, 0.7643, 0.9812], ["Ga", 0.004, 0.5786, 0.1792], ["Ga", 0.0733, 0.3406, 0.1237], ["O", 0.7064, 0.4921, 0.8942], ["O", 0.8122, 0.2993, 0.8511], ["Zr", 0.8774, 0.4647, 0.8902], ["Zr", 0.0522, 0.0089, 0.7965], ["Ga", 0.955, 0.8269, 0.3154], ["O", 0.3052, 0.6394, 0.7197], ["O", 0.6316, 0.2765, 0.7439], ["O", 0.3827, 0.7834, 0.1123], ["Ga", 0.7942, 0.2701, 0.7037], ["O", 0.9349, 0.3849, 0.0423], ["Ga", 0.6759, 0.759, 0.582], ["O", 0.9515, 0.9113, 0.9267], ["O", 0.385, 0.5956, 0.2847], ["Ga", 0.6308, 0.2525, 0.3244], ["O", 0.3776, 0.1671, 0.3518], ["O", 0.236, 0.9491, 0.2662], ["O", 0.7677, 0.3916, 0.6022], ["Ga", 0.5585, 0.5527, 0.9209], ["Ga", 0.4709, 0.6708, 0.1804], ["Ga", 0.5411, 0.1767, 0.6662], ["Ga", 0.1641, 0.6042, 0.9921], ["O", 0.499, 0.7008, 0.8948], ["O", 0.3551, 0.2161, 0.9027], ["O", 0.0929, 0.3214, 0.4967], ["O", 0.2454, 0.741, 0.9404], ["Ga", 0.4083, 0.1925, 0.2036], ["O", 0.0868, 0.8066, 0.7631], ["O", 0.5786, 0.2484, 0.469], ["Ga", 0.3946, 0.8085, 0.9543], ["Ga", 0.3672, 0.9368, 0.1634], ["O", 0.1059, 0.5599, 0.8483], ["O", 0.0293, 0.6792, 0.2918], ["O", 0.7794, 0.2742, 0.2609], ["O", 0.9814, 0.9665, 0.239], ["Ga", 0.6508, 0.3205, 0.899], ["Ga", 0.2195, 0.1295, 0.9861], ["O", 0.3627, 0.9123, 0.5406], ["O", 0.6371, 0.8614, 0.4646], ["O", 0.2331, 0.3783, 0.6898], ["O", 0.1029, 0.0353, 0.0539], ["O", 0.5566, 0.3975, 0.2811], ["Zr", 0.3046, 0.0113, 0.4208], ["O", 0.9335, 0.479, 0.7321], ["Ga", 0.824, 0.3971, 0.1621], ["O", 0.0019, 0.9788, 0.6392], ["Ga", 0.4552, 0.9323, 0.6583], ["O", 0.5261, 0.5336, 0.752], ["O", 0.1727, 0.5785, 0.5127], ["Zr", 0.2764, 0.1935, 0.7174], ["O", 0.1371, 0.501, 0.1143], ["O", 0.5861, 0.0373, 0.6053], ["O", 0.0245, 0.6823, 0.0531], ["Zr", 0.7467, 0.0231, 0.5251], ["O", 0.8869, 0.6534, 0.8725], ["Ga", 0.2066, 0.4252, 0.5349], ["O", 0.9177, 0.2324, 0.4197], ["O", 0.774, 0.7877, 0.0559], ["Ga", 0.8591, 0.5334, 0.6038], ["O", 0.7125, 0.0615, 0.3525], ["Ga", 0.4586, 0.6836, 0.7458], ["O", 0.9727, 0.1302, 0.8812], ["O", 0.8, 0.8083, 0.2925], ["O", 0.3707, 0.8528, 0.7831], ["O", 0.8284, 0.5608, 0.1765], ["O", 0.2137, 0.0609, 0.8429], ["O", 0.4483, 0.3059, 0.6368], ["Ga", 0.123, 0.0422, 0.2062], ["Ga", 0.7508, 0.7036, 0.1817], ["Ga", 0.3406, 0.3538, 0.9901], ["Ga", 0.4151, 0.2561, 0.4831], ["O", 0.829, 0.1421, 0.6223], ["Ga", 0.5442, 0.41, 0.1247], ["O", 0.5103, 0.3925, 0.9519], ["O", 0.0178, 0.8041, 0.454], ["Zr", 0.5933, 0.4472, 0.6208], ["O", 0.1847, 0.2848, 0.0227], ["O", 0.8241, 0.0954, 0.1116], ["O", 0.5459, 0.7916, 0.6645], ["Zr", 0.6288, 0.8996, 0.3109], ["Ga", 0.9434, 0.0475, 0.0127], ["O", 0.0462, 0.1927, 0.2145], ["O", 0.9342, 0.522, 0.4633], ["Ga", 0.234, 0.7709, 0.7874], ["O", 0.9522, 0.6801, 0.6273], ["O", 0.2983, 0.4953, 0.9273]]}, "run_times": ["r²SCAN and HSE06 on the channel's crystal in our DFT code (8 atoms): 8 s on 16 vCPUs (Intel Xeon).", "melt, quench and vibrations of the glass with PET-MAD, 6 runs (117 atoms): 2,547 to 2,969 s each on 4 vCPUs (AMD EPYC).", "r²SCAN relaxation of the glass in our DFT code, 6 runs (117 atoms): 190 to 483 s each on 16 vCPUs (AMD EPYC, Intel Xeon).", "levels of the glass in our DFT code, once with HSE06 and twice with dielectric-dependent PBE0, 6 runs (117 atoms): 322 to 690 s each on 16 vCPUs (AMD EPYC, Intel Xeon).", "melt and quench of the insulator on the channel with PET-MAD, 10 runs (284 atoms): 538 to 1,814 s each on 16 vCPUs (AMD EPYC, Intel Xeon).", "r²SCAN relaxation of the stack in our DFT code, 10 runs (380 atoms): 202 to 632 s each on 16 vCPUs (Intel Xeon)."]}